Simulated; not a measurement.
{"formula": "AgSc(SeO3)2", "space_group": "Pnma", "property": "refractive index and optical absorption", "method": {"name": "r²SCAN by independent particles, moved to HSE06's gap, without excitons, local fields, phonons or spin–orbit coupling", "program": "dft", "known_error": "In our tests on 54 crystals with direct gaps over 1.2 eV, it missed the refractive index measured below the gap by 3% on average, while Abbe numbers were about a quarter too high, and absorption near the edge was often only half the measured."}, "notes": ["Local fields, which are strong in a molecule or a molecular ion, would lower the index most along its bonds, and can halve the birefringence.", "Coordinates of k are in the reciprocal axes of the conventional cell.", "The remaining notes are on the crystal's structure and ground state.", "r²SCAN puts Cu's and Ag's filled d levels too high, so such a compound's gap is typically 0.8 to 1.5 eV too narrow, and can close."], "caution": "Some of these results are doubtful; see the notes after them.", "structure": {"cell": {"a": 12.831, "b": 5.506, "c": 8.124}, "sites": [["Ag", "4c", 0.1179, 0.25, 0.0121], ["Sc", "4c", 0.4006, 0.25, 0.2021], ["Se", "4c", 0.2073, 0.25, 0.4946], ["Se", "4c", 0.4292, 0.25, 0.7821], ["O", "4c", 0.3348, 0.25, 0.4384], ["O", "4c", 0.4753, 0.25, 0.977], ["O", "8d", 0.0029, 0.5143, 0.1971], ["O", "8d", 0.2102, 0.0074, 0.6244]], "relaxed_in": "r²SCAN", "starting_structure": "a guess, made by putting other elements into another crystal's structure, and relaxing or resizing it with learned potentials"}, "values": {"refractive_index_at_long_wavelengths": 1.91, "electronic_permittivity": 3.63, "refractive_index_at_589_nm": 1.94, "refractive_index_at_589_nm_by_polarisation": {"along a": 1.88, "along b": 1.99, "along c": 1.95}, "birefringence_at_long_wavelengths": 0.103, "birefringence_at_589_nm": 0.112, "abbe_number": 36, "onset_of_direct_absorption_at_1_per_μm_eV": 5.47, "onset_above_band_gap_eV": 0.27, "onset_of_direct_absorption_at_10_per_μm_eV": 5.65, "direct_absorption_at_589_nm_per_μm": 0, "efficiency_of_an_ideal_solar_cell_0.5_μm_thick_by_direct_absorption_percent": 0.0}, "ground_state": {"method": "r²SCAN", "program": "dft", "energy_above_hull_meV_per_atom": 0, "magnetic_order": "none"}, "notes_on_the_results": {"notes": ["Every transition is moved up by 1.23 eV, which makes the least direct gap 5.32 eV, as in HSE06. The band gap in HSE06 is 5.21 eV, and without phonons nothing is absorbed between the two.", "The transition across r²SCAN's least direct gap, at a point near k = (0.05, 0.08, 0.42), is forbidden or nearly so: its Kane energy 2|p|²/m is under 0.01 eV. The first transition at that point whose mean Kane energy is 1 eV or more lies 0.67 eV higher.", "The polarisations' onsets lie close together: their spread, from where one reaches 1 per μm to where all do, is 0.04 eV.", "Up to 12 eV, the mean ε₂, smoothed by 0.1 eV, has peaks of 4.9 at 8.3 eV and 3.4 at 10.8 eV.", "Spin–orbit coupling, which is left out, narrows the band gap by 0.08 eV, and may move the onsets by as much.", "The onsets share the error of HSE06's gap. In our tests on crystals other than halides to which it gave 4 to 6 eV, HSE06 missed 14 measured band gaps by 0.4 eV on average, nearly always too narrow, and 28 edges of absorption by as much, either way."]}, "run_times": {"this_property": ["HSE06 single point with band energies (40 atoms, 18 k-points, bands at 9 k-points): 49 s on 32 vCPUs (Intel Xeon).", "r²SCAN single point with independent-particle optics (40 atoms, 36 k-points, 18-point k-mesh for the optics, 338 bands, k·p interpolation between the k-points): 53 s on 16 vCPUs (AMD EPYC).", "r²SCAN single point with independent-particle optics (40 atoms, 36 k-points, 1 k-point for the optics, 90 empty bands): 27 s on 16 vCPUs (AMD EPYC).", "Together these used 47 vCPU-minutes."]}}